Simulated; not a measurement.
{"formula": "EuBr2", "space_group": "P-3m1", "property": "band gap", "method": {"name": "HSE06, without phonons or spin–orbit coupling", "program": "our DFT code", "known_error": "In our tests on three rock-salt chalcogenides of divalent europium, HSE06's gap was 1 to 1.5 eV narrower than the measured one, and we have no test on its other compounds."}, "notes": ["The least direct gap is taken within one spin.", "With divalent europium this gap depends on the code: VASP's is usually about 0.3 eV narrower than our DFT code's.", "HSE06 with spin–orbit coupling isn't set up here for magnets.", "The remaining notes are on the crystal's structure and ground state.", "r²SCAN can make the volume of a compound of divalent Eu 5% too small.", "Going by its formulas, the lowest mixture of competing phases holds more trivalent Eu than the crystal does. r²SCAN binds that ion too weakly, and so puts the crystal too low against that mixture, by up to about 40 meV per atom.", "r²SCAN puts europium's filled 4f states too high, so the real gap may be much wider than r²SCAN's.", "r²SCAN+rVV10 can choose the wrong magnetic order, or give one to a crystal that really has none."], "caution": "The crystal's structure or ground state is in some doubt; see the notes after the results.", "structure": {"cell": {"a": 4.444, "c": 6.197}, "sites": [["Eu", "1a", 0, 0, 0], ["Br", "2d", "1/3", "2/3", 0.2563]], "relaxed_in": "r²SCAN+rVV10", "starting_structure": "a calculated one from the Open Quantum Materials Database"}, "values": {"band_gap_eV": 3.18, "gap_type": "indirect", "valence_top_at": "Γ", "conduction_bottom_at": "M", "least_direct_gap_eV": 3.29, "least_direct_gap_at": "M", "band_gap_with_spin_orbit_eV": null}, "ground_state": {"method": "r²SCAN+rVV10", "program": "our DFT code", "energy_above_hull_meV_per_atom": 64, "band_gap_eV": 1.06, "magnetic_order": "ferromagnetic", "kind_of_order_is_decided_in_this_method": false}, "notes_on_the_results": {"notes": ["Both edges belong to the majority spin.", "The remaining notes are on the crystal's structure and ground state.", "The crystal lies 64 meV per atom above another structure of this formula, one from the Materials Project in space group P4/n.", "The magnetic order is undecided, since the lowest states are too close to rank with confidence.", "The gap depends on the order: in r²SCAN+rVV10 and on the same k-points, another state, with opposed spins and no net moment, has a gap that is 0.14 eV wider."]}, "run_times": {"this_property": ["Our DFT code, HSE06 single point with band energies (3 atoms, 100 k-points, bands at 4 k-points, spin-polarised): 21 s on 16 vCPUs (Intel Xeon)."]}}